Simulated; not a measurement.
{"formula": "MgBe2Te3", "space_group": "Cc", "property": "electric field gradients and quadrupole couplings", "method": {"name": "r²SCAN+rVV10", "program": "dft", "known_error": "In our tests on 74 crystals, 83 quadrupole couplings of various elements lay typically 10% from the measured ones, and within 25% four times in five, though small ones can be far off."}, "notes": ["The gradients are for atoms at rest. Vzz is the tensor's principal value of largest size. A coupling is the size of eQVzz/h, for the isotope's tabulated quadrupole moment Q (Stone, IAEA, INDC(NDS)-0833, 2021). A site's number counts its element's sites in the structure's order.", "Spin–orbit coupling is left out, which can move the gradients at and beside Te. In our tests it moved some heavy elements' by next to nothing, and Bi's in Bi₂Se₃ by over half.", "The remaining notes are on the crystal's structure and ground state.", "The gap in r²SCAN+rVV10 is typically 20 to 30% too narrow, by our tests.", "With spin–orbit coupling a gap in r²SCAN+rVV10 is usually too narrow, so it needn't be nearer the real one than the gap without."], "caution": "Some of these results are doubtful; see the notes after them.", "structure": {"cell": {"a": 7.219, "b": 12.614, "c": 7.152, "beta": 108.58}, "sites": [["Mg", "4a", 0, 0.0862, 0], ["Be", "4a", 0.0011, 0.4165, 0.9937], ["Be", "4a", 0.497, 0.2427, 0.9929], ["Te", "4a", 0.3554, 0.3986, 0.0976], ["Te", "4a", 0.3602, 0.233, 0.6262], ["Te", "4a", 0.4034, 0.08, 0.1295]], "relaxed_in": "r²SCAN+rVV10", "starting_structure": "a calculated one from the Alexandria database"}, "values": {"sites": {"Mg": {"Vzz_1e21_V_per_m2": 0.33, "asymmetry": 0.72, "Vzz_axis": "at 44° to its shortest bond (to Te)", "isotope": "25Mg", "quadrupole_coupling_size_MHz": 1.61, "highest_NQR_line_MHz": 0.447}, "Be1": {"Vzz_1e21_V_per_m2": -0.049, "asymmetry": 0.64, "isotope": "9Be", "quadrupole_coupling_size_MHz": 0.063, "highest_NQR_line_MHz": 0.033}, "Be2": {"Vzz_1e21_V_per_m2": -0.063, "asymmetry": 0.81, "isotope": "9Be", "quadrupole_coupling_size_MHz": 0.081, "highest_NQR_line_MHz": 0.045}, "Te1": {"Vzz_1e21_V_per_m2": -10.8, "asymmetry": 0.64}, "Te2": {"Vzz_1e21_V_per_m2": -12.0, "asymmetry": 0.33}, "Te3": {"Vzz_1e21_V_per_m2": -9.67, "asymmetry": 0.26}}}, "ground_state": {"method": "r²SCAN+rVV10", "program": "dft", "energy_above_hull_meV_per_atom": 45, "magnetic_order": "none"}, "notes_on_the_results": {"notes": ["Where the asymmetry is near 1, Vzz's sign and axis say little."]}, "run_times": {"this_property": ["r²SCAN+rVV10 single point with electric field gradients (12 atoms, 135 k-points): 13 s on 16 vCPUs (AMD EPYC)."]}}